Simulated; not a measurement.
{"molecule": "MoCp2(OH)2", "what": "The cross section and rate for the ionisation of bis(cyclopentadienyl)dihydroxomolybdenum by electrons, with its polarisability, in the gas", "formula": "C10H12MoO2", "ligands": {"Cp": "cyclopentadienyl", "OH": "hydroxo"}, "about": "Each species is calculated as one molecule in vacuum, in its lowest form found. Molecules are chosen to fill series, and some have never been made.", "series": ["The ions of MoCp2X2, in the gas", "The ions of MoCpₙ(OH)2, in the gas", "The ions of MoCp2(OH)ₙ, in the gas"], "method": {"structure": "The lowest form found of the neutral, a singlet, from starts that the learned potential OrbMol-v2 proposed. It was relaxed in ωB97X-D3(BJ), in PySCF.", "cross_section": "The binary-encounter-Bethe (BEB) model of Kim and Rudd (Phys. Rev. A 50, 3954), a formula with no fitted constant, on the binding and kinetic energies of Hartree–Fock orbitals from PySCF 2.15.1. Those are in def2-TZVP. The level with the largest share (98%) of the orbital that ωB97X-D3(BJ)'s ion lacks is moved to ωB97M-V's vertical ionisation energy, as is any that lies above that, and the others keep Hartree–Fock's energies, which are often too deep. The rates depend strongly on those levels, so they're rougher than the peak. It's the total over all the ions that a collision gives, but leaves out excitation followed by autoionisation. Orbitals of like energies are listed together. Atoms beyond Ne have that basis uncontracted, and SBKJC core potentials, after Huo and Kim (Chem. Phys. Lett. 319, 576). Ionisation from those cores is left out.", "on_G₀W₀'s_levels": "The same sum, on ωB97X-D3(BJ)'s orbitals in that basis, with their binding energies from PySCF's G₀W₀ (density-fitted, by analytic continuation), and with no level moved. Each estimates a band of the photoelectron spectrum, without spin–orbit coupling, though beyond about 20 eV a real band often breaks up into satellites. Levels that DFT puts deeper than 40 eV only keep DFT's energies, and are marked so. A level's make-up is Löwdin's, in the free atoms' orbitals.", "dipole_and_polarisability": "ωB97M-V without its VV10 term, in PySCF, with all electrons in x2c-TZVPPall and diffuse functions. The polarisability is the electronic part alone, from the dipole in small static fields."}, "checks_against_measurements": ["On 1 measured peak cross section of a transition metal's compound, BEB on Hartree–Fock's levels is off by 0.30 Å² (2.0%), but that is too few to judge. BEB on G₀W₀'s levels is off by 9.7%.", "The rates, and the cross sections away from the peak, aren't checked.", "On 23 measured first photoelectron bands of transition metals' compounds (mostly closed shells), G₀W₀ is off by a mean of 0.25 eV (2.6%) and at most 0.7 eV, which passes the limit of 5% that was set beforehand. Their deeper levels aren't checked.", "On 16 measured polarisabilities (of hydrides, halides, three metallocenes and OsO4), ωB97M-V is off by a mean of 0.31 Å³ (3.6%), which passes the limit of 6% that was set beforehand, as do its trends. It had no case like this one, so this counts as unchecked."], "vertical_ionisation_energy_eV": {"ωB97M-V": 6.54, "PBE0-D3(BJ)": 6.39, "r²SCAN-D4": 6.33, "B2GP-PLYP-D3(BJ)": 6.41}, "Hartree–Fock_orbitals_[binding_eV,kinetic_eV,electrons]": [[8.5, 53.5, 2, "moved to the ionisation energy"], [8.6, 44.0, 2], [9.5, 45.8, 2], [9.6, 32.9, 2], [10.5, 34.8, 2], [11.8, 55.2, 2], [12.0, 48.2, 2], [12.3, 56.3, 2], [12.6, 48.6, 2], [14.0, 30.8, 2], [14.4, 52.2, 2], [14.7, 36.9, 6], [15.0, 37.0, 2], [15.7, 33.4, 8], [16.1, 30.6, 2], [16.6, 47.7, 2], [19.6, 27.1, 2], [20.0, 26.1, 2], [20.5, 36.3, 6], [21.2, 34.6, 2], [26.8, 41.4, 8], [32.2, 40.0, 2], [32.5, 55.1, 2], [32.8, 62.2, 2], [33.5, 66.4, 2], [51.4, 49.9, 6], [82.8, 33.0, 2], [306.2, 435.9, 20], [556.9, 794.5, 4]], "BEB_cross_section_Å²": {"8 eV": 0.366, "10 eV": 1.18, "12 eV": 2.61, "15 eV": 5.35, "20 eV": 11.2, "30 eV": 20.3, "50 eV": 28.1, "70 eV": 30.1, "100 eV": 29.6, "200 eV": 23.9, "500 eV": 14.2, "1000 eV": 8.68}, "its_peak": {"eV": 78, "Å²": 30.2}, "BEB_rate_coefficient_for_Maxwellian_electrons_m³_per_s": {"kT = 2 eV": {"value": 1.6e-15, "with_the_methods'_highest_and_lowest_ionisation_energies": [1.6e-15, 1.8e-15]}, "kT = 3 eV": {"value": 8.9e-15, "with_the_methods'_highest_and_lowest_ionisation_energies": [8.9e-15, 9.4e-15]}, "kT = 5 eV": {"value": 4.6e-14, "with_the_methods'_highest_and_lowest_ionisation_energies": [4.6e-14, 4.7e-14]}, "kT = 10 eV": {"value": 2.1e-13, "with_the_methods'_highest_and_lowest_ionisation_energies": [2.1e-13, 2.2e-13]}}, "on_G₀W₀'s_levels": {"G₀W₀_levels_[binding_eV,kinetic_eV,electrons,make-up]": [[6.5, 51.2, 2, "72% Mo 4d"], [8.0, 51.2, 2, "48% O 2p, 45% C 2p"], [8.6, 55.8, 2, "65% O 2p, 29% C 2p"], [9.1, 41.6, 2, "68% C 2p, 26% O 2p"], [9.7, 43.2, 2, "55% C 2p, 37% O 2p"], [10.6, 43.6, 4, "44% C 2p, 30% O 2p"], [10.7, 55.7, 2, "66% O 2p, 23% Mo 4d"], [11.0, 45.5, 2, "45% O 2p, 30% C 2p"], [12.8, 35.3, 2, "73% C 2p"], [12.9, 51.4, 2, "54% O 2p, 21% C 2p"], [13.3, 37.4, 6, "76% C 2p"], [13.6, 37.6, 2, "76% C 2p"], [14.1, 34.5, 8, "69% C 2p, 24% H 1s"], [14.2, 28.7, 2, "78% C 2p"], [14.9, 49.2, 2, "61% O 2p"], [17.8, 27.3, 4, "54% C 2p, 29% H 1s"], [18.1, 37.1, 6, "49% C 2p, 25% C 2s"], [18.6, 35.2, 2, "47% C 2p, 25% C 2s"], [22.8, 42.2, 8, "54% C 2s, 29% C 2p"], [27.1, 40.6, 2, "63% C 2s, 25% C 2p"], [27.5, 74.0, 2, "73% O 2s"], [27.8, 55.7, 4, "38% O 2s, 29% C 2s"], [45.4, 50.0, 4, "96% Mo 4p", "DFT's"], [46.2, 49.6, 2, "95% Mo 4p", "DFT's"], [72.8, 33.2, 2, "94% Mo 4s", "DFT's"], [280.2, 435.4, 20, "99% C 1s", "DFT's"], [520.9, 793.9, 4, "100% O 1s", "DFT's"]], "BEB_cross_section_Å²": {"8 eV": 0.402, "10 eV": 1.58, "12 eV": 3.57, "15 eV": 7.45, "20 eV": 14.8, "30 eV": 25.2, "50 eV": 33.6, "70 eV": 35.4, "100 eV": 34.5, "200 eV": 27.5, "500 eV": 16.2, "1000 eV": 9.83}, "its_peak": {"eV": 74, "Å²": 35.4}, "BEB_rate_coefficient_for_Maxwellian_electrons_m³_per_s": {"kT = 2 eV": 2.1e-15, "kT = 3 eV": 1.2e-14, "kT = 5 eV": 6e-14, "kT = 10 eV": 2.7e-13}, "agreement": "Its first level, at 6.49 eV, is 1% below ωB97M-V's vertical ionisation energy. Its peak is 17% above that on Hartree–Fock's levels, and its rate at kT = 3 eV is 33% above theirs."}, "in_ωB97M-V": {"dipole_moment_D": 3.97, "mean_polarisability_Å³": 22.1}, "atoms_in_ωB97X-D3(BJ)_Å": "Mo 0.000 0.000 0.000; C -0.381 -0.499 -2.195; C 0.930 -0.993 -1.921; C 1.772 0.085 -1.595; C 1.016 1.283 -1.629; C -0.309 0.921 -2.045; H -1.232 -1.078 -2.548; H 1.213 -2.042 -1.863; H 2.791 -0.004 -1.227; H 1.391 2.286 -1.439; H -1.105 1.617 -2.286; C -0.700 1.854 1.161; C -1.715 1.455 0.230; C -2.207 0.162 0.598; C -1.526 -0.196 1.797; C -0.625 0.828 2.139; H -0.146 2.789 1.165; H -2.105 2.071 -0.574; H -3.009 -0.395 0.117; H -1.600 -1.154 2.307; H 0.112 0.775 2.937; O 1.663 -0.128 1.090; H 1.717 -1.065 1.329; O 0.138 -1.960 0.520; H -0.591 -2.471 0.156", "run_times": ["ωB97X-D3(BJ) relaxations of a neutral species, with its vibrations, and its single points in four functionals and with spin–orbit coupling, and its ions at that structure, its Hartree–Fock orbitals and its dipole in small fields, in PySCF (25 atoms): 5,801 s on 16 vCPUs (AMD EPYC).", "ωB97X-D3(BJ) single points of a neutral and its cation, with the neutral's Hartree–Fock orbitals and G0W0 levels, in PySCF (25 atoms): 246 s on 16 vCPUs (AMD EPYC)."]}